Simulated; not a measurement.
{"formula": "La4CoSnBi", "space_group": "Cmcm", "property": "surface energy and work function", "of": {"face": "(0 0 1)", "termination": "half a plane of La, with La2CoSnBi at 1.77 Å beneath it as cut"}, "method": {"name": "r²SCAN on a slab", "program": "dft", "known_error": "In our r²SCAN tests, work functions were 0.2 eV too low on average and up to 0.7 (37 faces of 16 crystals), and five elements' mean surface energies within 21% of measurement; compounds' are untested."}, "notes": ["The slab has no spin, so any moment that Co would take up at the face is left out.", "The surface stress is rough: in our test on one face of a metal, it went from 0.8 to 1.9 N/m with the mesh and the thickness.", "The cut leaves half of one plane on each side, and a face that ends in a whole plane can have very different values.", "The cut breaks 12.7 La–La (3.54 to 4.00 Å), 6.3 La–Bi (3.57 to 3.58 Å), 6.3 La–Sn (3.55 to 3.60 Å) and 3.2 La–Co (2.51 Å) bonds per nm², for the two new faces together.", "The slab is bare and stoichiometric. A learned potential (PET-OMat) chose its cut and starting positions, from which r²SCAN relaxed it. A reconstruction may have been missed, and no other thickness was tried.", "The values leave out spin–orbit coupling.", "The remaining notes are on the crystal's structure and ground state.", "r²SCAN puts the magnetic metals Cr, Fe and Co too low in energy beside many of their compounds, so one that has been made can seem unstable, most of all where that element is among its competing phases."], "values": {"surface_energy_J_per_m2": 0.79, "work_function_eV": 2.27, "tensile_surface_stress_averaged_over_directions_N_per_m": 0.7, "outer_atoms_move_out_from_slab_middle_A": {"La": -0.21}}, "structure": {"cell": {"a": 7.086, "b": 17.838, "c": 7.092}, "sites": [["La", "4c", 0, 0.0753, 0.25], ["La", "4c", 0, 0.4197, 0.25], ["La", "8d", 0.25, 0.25, 0], ["Co", "4c", 0, 0.2508, 0.25], ["Sn", "4c", 0, 0.8906, 0.25], ["Bi", "4c", 0, 0.6075, 0.25]], "relaxed_in": "r²SCAN", "starting_structure": "a calculated one from the Alexandria database", "slab": {"atoms": 28, "thickness_A": 14.2, "surface_cell": {"a": 7.09, "b": 9.6, "gamma": 111.7}}}, "ground_state": {"method": "r²SCAN", "program": "dft", "energy_above_hull_meV_per_atom": 14, "magnetic_order": "none"}, "notes_on_the_results": {"notes": ["Another cut of this face gives 0.83 J/m², as the mean of its two sides."]}, "run_times": {"this_property": ["The learned potential PET-OMat, first guess at the structure, which DFT may not use (14 atoms): 11 s on 4 vCPUs (AMD EPYC).", "The learned potential PET-OMat, screening and relaxations of candidate slabs, 4 runs: from 39 s (at most 112 atoms, 1 face) to 3.0 min (at most 112 atoms, 13 faces) on 16 vCPUs (Intel Xeon), summing to 5.9 min.", "r²SCAN relaxation in a fixed cell, 5 runs (cell with vacuum): from 95 s (28 atoms, 36 k-points, 5 steps) to 11 min (56 atoms, 12 k-points, 8 steps) on 16 vCPUs (Intel Xeon), summing to 27 min.", "r²SCAN single point, 9 runs: from 76 s (28 atoms, 64 k-points, cell with vacuum) to 6.6 min (56 atoms, 24 k-points, cell with vacuum) on 16 vCPUs (Intel Xeon), summing to 23 min.", "Together these used 15 vCPU-hours.", "These runs were for 5 cuts of its faces together."]}}